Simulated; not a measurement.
{"formula": "Na3Eu(CO3)3", "space_group": "Ama2", "property": "a calculation that gave no result", "of": {"calculation": "magnetocrystalline anisotropy", "settings": {"functional": "r2SCAN", "self-consistent": true}}, "method": {"name": "magnetocrystalline anisotropy, for the crystal as relaxed in r²SCAN", "program": "dft"}, "notes": ["The remaining notes are on the crystal's structure and ground state.", "r²SCAN puts Eu's filled 4f levels too high, which narrows the gap of a compound of divalent Eu or closes it, and its volume can be 5% too small. It also binds trivalent Eu too weakly, by about 0.6 eV for each Eu atom beyond its usual error, in our test against measurement.", "Beside the open 4f shell of trivalent Ce, Eu or Yb, the gap in r²SCAN usually opens at the 4f levels, and was 4 to 8 times too narrow in our tests on five oxides.", "r²SCAN can choose the wrong magnetic order, or give one to a crystal that really has none."], "caution": "The crystal's structure or ground state is in some doubt; see the notes after the results.", "structure": {"cell": {"a": 9.941, "b": 11.006, "c": 7.144}, "sites": [["Na", "4a", 0, 0, 0], ["Na", "4b", 0.25, 0.0164, 0.3189], ["Na", "4b", 0.25, 0.2936, 0.4327], ["Eu", "4b", 0.25, 0.2266, 0.9293], ["C", "4b", 0.25, 0.0105, 0.703], ["C", "8c", 0.0011, 0.2976, 0.7582], ["O", "4b", 0.25, 0.0076, 0.8858], ["O", "4b", 0.25, 0.1146, 0.6231], ["O", "4b", 0.25, 0.4118, 0.1094], ["O", "8c", 0.0098, 0.1984, 0.8507], ["O", "8c", 0.1101, 0.3584, 0.7273], ["O", "8c", 0.1127, 0.1624, 0.2011]], "relaxed_in": "r²SCAN", "starting_structure": "a measured one from the Crystallography Open Database"}, "ground_state": {"method": "r²SCAN", "program": "dft", "energy_above_hull_meV_per_atom": 0, "magnetic_order": "ferromagnetic", "kind_of_order_is_decided_in_this_method": false}, "notes_on_the_results": {"notes": ["The anisotropy is not settled, since the spins' response to spin–orbit coupling comes out unstable. An unstable response may be the method's fault, or the calculated collinear order may be no minimum.", "The remaining notes are on the crystal's structure and ground state.", "Its Eu has a moment of about 6 μB, which marks it as trivalent, or nearly so. The real trivalent ion has no moment in its ground state, since its orbital moment, which is left out here, cancels its spin. r²SCAN also puts its one empty majority-spin 4f level at or just above the Fermi level, which closes any real gap or makes it far too narrow.", "The magnetic order is undecided, since the lowest states are too close to rank with confidence.", "The gap depends on the order: in r²SCAN and on the same k-points, another state, with opposed spins and no net moment, has a gap that is 0.06 eV wider.", "A distortion to a lower symmetry shifts atoms by up to 0.04 Å, which is averaged out in the structure that is given."]}, "run_times": {"this_calculation": ["r²SCAN single point with force-theorem magnetic anisotropy, stopped by an error, 2 runs (64 atoms, 30 k-points, spin-polarised): 11 to 12 min each on 16 vCPUs (AMD EPYC).", "r²SCAN single point with force-theorem magnetic anisotropy, stopped by an error (64 atoms, 30 k-points, spin-polarised): 11 min on 32 vCPUs (AMD EPYC).", "Together these used 12 vCPU-hours."]}}